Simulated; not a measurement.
{"formula": "Sc3PdAg2", "space_group": "P4/mmm", "property": "orbital make-up of the electronic states", "method": {"name": "r²SCAN, with Löwdin's projections of the states", "program": "our DFT code", "known_error": "In our tests on 61 crystals, our DFT code and VASP agreed within 0.05 eV on a centre and 1 point on a share nine times in ten, but another choice of orbitals often changes a share by 10 to 60% of itself, and typically moves a centre by 0.1 eV, or by 0.3 for an early metal's d and 0.7 for a metal's p."}, "notes": ["Our DFT code projects the states on free atoms' orbitals, made orthogonal by Löwdin's method, and our own script averages over energy, so counts and shares are approximate.", "A shell's centre is the mean energy of the middle 80% of its filled states, over all its element's atoms, and its marks are the means around their 10% and 90% points. Its count includes its share of the bonds, so a formally empty shell has one too.", "Energies are from the Fermi level, and states are counted down to −12 eV, or −17 for Sc 3d. A shell may have gaps between its marks, so its centre is a mean and needn't be a level. Weight in a distant band can pull a mark far out, and the centre too.", "Densities of states are of both spins, and are converged to about 5%, except beside narrow peaks and in dips. Those at the Fermi level are averaged over about 0.1 eV, so beside a steep edge they take in its tail.", "The rest of the states lies in shells that aren't named, such as most elements' outer s, or in no orbital, as between the atoms. Most metals' empty p shells aren't projected on, so their neighbours' counts and shares take in part of that weight.", "The d shell of Sc is wide enough to take in part of the neighbours' states, so its weight in the filled states and at the Fermi level can be too high."], "structure": {"cell": {"a": 3.368, "c": 10.162}, "sites": [["Sc", "1a", 0, 0, 0], ["Sc", "2g", 0, 0, 0.3432], ["Pd", "1d", 0.5, 0.5, 0.5], ["Ag", "2h", 0.5, 0.5, 0.1714]], "relaxed_in": "r²SCAN", "starting_structure": "a calculated one from the Alexandria database"}, "values": {"filled_shells": {"Sc 3d": {"electrons_per_atom": 1.8, "centre_eV": -1.95, "lower_mark_eV": -5.1, "upper_mark_eV": -0.2}, "Pd 4d": {"electrons_per_atom": 9.3, "centre_eV": -3.67, "lower_mark_eV": -4.5, "upper_mark_eV": -2.7}, "Ag 4d": {"electrons_per_atom": 9.7, "centre_eV": -5.38, "lower_mark_eV": -5.8, "upper_mark_eV": -4.7}}, "states_at_the_fermi_level_per_eV_per_atom": 0.69, "mean_states_per_eV_per_atom_in_ranges_from_the_fermi_level": {"−1.5 to 0 eV": 0.54, "−0.3 to 0 eV": 0.68, "0 to 0.3 eV": 0.74, "0 to 1.5 eV": 1.14}, "shares_at_the_fermi_level_percent": {"Sc 3d": 63, "Pd 4d": 5, "Ag 4d": 4, "the rest": 29}, "states_at_the_fermi_level_per_eV_per_atom_of_its_element": {"Sc 3d": 0.86, "Pd 4d": 0.19, "Ag 4d": 0.073}}, "ground_state": {"method": "r²SCAN", "program": "our DFT code", "energy_above_hull_meV_per_atom": 3, "magnetic_order": "none"}, "notes_on_the_results": {"notes": ["Within 1.5 eV of the Fermi level the density of states, per eV and atom and averaged over about 0.1 eV, is highest (1.56) at +0.65 eV. Within 1.5 eV of the Fermi level it is lowest (0.28) at the lower end of that range."]}, "run_times": {"this_property": ["Our DFT code, r²SCAN single point with density of states (6 atoms, 484 k-points, 2,800-point k-mesh for the density of states): 34 s on 4 vCPUs (AMD EPYC)."]}}